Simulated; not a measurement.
{"formula": "Ti7Sn3O20", "space_group": "Cmmm", "property": "orbital make-up of the electronic states", "method": {"name": "r²SCAN, with Löwdin's projections of the states", "program": "our DFT code", "known_error": "In our tests on 61 crystals, our DFT code and VASP agreed within 0.05 eV on a centre and 1 point on a share nine times in ten, but another choice of orbitals often changes a share by 10 to 60% of itself, and typically moves a centre by 0.1 eV, or by 0.3 for an early metal's d and 0.7 for a metal's p."}, "notes": ["Our DFT code projects the states on free atoms' orbitals, made orthogonal by Löwdin's method, and our own script averages over energy, so counts and shares are approximate.", "A shell's centre is the mean energy of the middle 80% of its filled states, over all its element's atoms, and its marks are the means around their 10% and 90% points. Its count includes its share of the bonds, so a formally empty shell has one too.", "What a shell has below the lowest energy that is counted, as in the 2s bands of N, O and F, is left out, so its count can be short.", "Energies are from the valence-band top, and states are counted down to −12 eV, or −17 for Sn 5s. A shell may have gaps between its marks, so its centre is a mean and needn't be a level. Weight in a distant band can pull a mark far out, and the centre too.", "The shares of the highest filled and the lowest empty state are means over any states that are degenerate with them. Those within 0.3 eV can differ, since a flatter band nearby can outweigh that state.", "The rest of the states lies in shells that aren't named, such as most elements' outer s, or in no orbital, as between the atoms. Most metals' empty p shells aren't projected on, so their neighbours' counts and shares take in part of that weight.", "These states are calculated without spin–orbit coupling, which would split Sn 5p.", "The remaining notes are on the crystal's structure and ground state.", "The gap in r²SCAN is typically 20 to 30% too narrow, by our tests."], "values": {"filled_shells": {"Ti 3d": {"electrons_per_atom": 1.9, "centre_eV": -3.61, "lower_mark_eV": -5.3, "upper_mark_eV": -1.7}, "Sn 5s": {"electrons_per_atom": 0.6, "centre_eV": -6.87, "lower_mark_eV": -7.2, "upper_mark_eV": -4.6}, "Sn 5p": {"electrons_per_atom": 0.8, "centre_eV": -4.47, "lower_mark_eV": -5.5, "upper_mark_eV": -2.3}, "O 2p": {"electrons_per_atom": 4.9, "centre_eV": -2.76, "lower_mark_eV": -5.1, "upper_mark_eV": -0.9}}, "shares_within_0.3_eV_of_the_valence_band_top_percent": {"O 2p": 98, "Ti 3d": 1, "the rest": 1}, "shares_within_0.3_eV_of_the_conduction_band_bottom_percent": {"Ti 3d": 79, "Sn 5s": 11, "O 2p": 6, "the rest": 3}, "shares_of_the_highest_filled_state_percent": {"O 2p": 99, "Ti 3d": 1}, "shares_of_the_lowest_empty_state_percent": {"Ti 3d": 79, "Sn 5s": 14, "O 2p": 4, "the rest": 3}}, "structure": {"cell": {"a": 6.573, "b": 6.572, "c": 15.153}, "sites": [["Ti", "2a", 0, 0, 0], ["Ti", "4k", 0, 0, 0.4005], ["Ti", "4l", 0, 0.5, 0.0971], ["Ti", "4l", 0, 0.5, 0.2982], ["Sn", "2c", 0.5, 0, 0.5], ["Sn", "4k", 0, 0, 0.2], ["O", "4g", 0.3055, 0, 0], ["O", "4j", 0, 0.1879, 0.5], ["O", "8n", 0, 0.1994, 0.0951], ["O", "8n", 0, 0.2005, 0.3036], ["O", "8o", 0.2998, 0, 0.3956], ["O", "8o", 0.312, 0, 0.1984]], "relaxed_in": "r²SCAN", "starting_structure": "a calculated one from the Materials Project"}, "ground_state": {"method": "r²SCAN", "program": "our DFT code", "energy_above_hull_meV_per_atom": 37, "magnetic_order": "none"}, "run_times": {"this_property": ["Our DFT code, r²SCAN single point with density of states (30 atoms, 108 k-points, 576-point k-mesh for the density of states): 46 s on 16 vCPUs (AMD EPYC)."]}}